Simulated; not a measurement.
{"formula": "Fe5Co", "space_group": "P-3m1", "property": "magnetic ground state among collinear orders", "method": {"name": "r²SCAN", "program": "dft", "known_error": "On metals of V to Ni other than oxides and halides in our tests, it told rightly whether a magnet has a net moment or is an antiferromagnet in 82 of 96, made strong magnets' net moments 14% too large on average, and gave moments to 13 of 22 that have no magnetic order. Its competing phases and elements may have used one too. Put on one zero, their energies agreed within 0.13 meV per atom in nine of ten, but about one magnetic run in fifty ended in another state."}, "notes": ["The moments are spins alone, and a site's is that within a sphere whose radius is about 0.4 of its atom's shortest bond.", "A label such as Fe1 counts that element's sites, in the structure's order.", "Moments that are too large can reverse the polarisation's sign, as they do in iron.", "r²SCAN puts the magnetic metals Cr, Fe and Co too low in energy beside many of their compounds, so one that has been made can seem unstable, most of all where that element is among its competing phases.", "In our tests r²SCAN made most magnetic metals' net moments too large, a few by over half. A weak moment can be several times too large, and even a large one may not be real."], "caution": "Some of these results are doubtful; see the notes after them.", "values": {"magnetic_order": "ferromagnetic", "kind_of_order_is_decided_in_this_method": true, "net_moment_μB_per_formula_unit": 15.03, "magnetisation_T": 2.53, "site_moments_μB": {"Fe1": 2.79, "Fe2": 2.73, "Fe3": 2.86, "Co": 1.95}, "spin_polarisation_at_fermi_level_percent": -61, "list_of_orders": [{"order": "parallel spins", "energy_meV_per_magnetic_atom": 0}, {"order": "spins opposed in half of the Fe2–Fe3 pairs at 2.46 Å, half of the Co–Fe1 pairs at 2.46 Å, half of the Fe1–Fe2 pairs at 2.46 Å and none of the Fe2–Fe3 pairs at 2.48 Å", "energy_meV_per_magnetic_atom": 199}, {"order": "spins opposed in none of the Fe2–Fe3 pairs at 2.46 Å, none of the Co–Fe1 pairs at 2.46 Å, 1/3 of the Fe1–Fe2 pairs at 2.46 Å and 1/3 of the Fe2–Fe3 pairs at 2.48 Å", "energy_meV_per_magnetic_atom": 208}, {"order": "Co opposed to Fe (spins opposed in none of the Fe2–Fe3 pairs at 2.46 Å, all of the Co–Fe1 pairs at 2.46 Å, none of the Fe1–Fe2 pairs at 2.46 Å and none of the Fe2–Fe3 pairs at 2.48 Å)", "energy_meV_per_magnetic_atom": 281}, {"order": "spins opposed in all of the Fe2–Fe3 pairs at 2.46 Å, none of the Co–Fe1 pairs at 2.46 Å, half of the Fe1–Fe2 pairs at 2.46 Å and none of the Fe2–Fe3 pairs at 2.48 Å", "energy_meV_per_magnetic_atom": 344}]}, "structure": {"cell": {"a": 4.032, "c": 4.921}, "sites": [["Fe", "1a", 0, 0, 0], ["Fe", "2d", "1/3", "2/3", 0.1607], ["Fe", "2d", "1/3", "2/3", 0.6619], ["Co", "1b", 0, 0, 0.5]], "relaxed_in": "r²SCAN", "starting_structure": "a calculated one from the Alexandria database"}, "ground_state": {"method": "r²SCAN", "program": "dft", "energy_above_hull_meV_per_atom": 12}, "notes_on_the_results": {"notes": ["By their coarse meshes of k-points, the list's energies can be several meV off.", "The polarisation is averaged over about 0.1 eV, and is negative since it favours the minority spin.", "Another structure of this formula, one from Alexandria in space group Cmmm, lies 7 meV per atom below the crystal.", "This is the lowest state found from 21 collinear starts. The list's distances and energies, per Fe or Co atom, are from rougher runs with fewer k-points, on the structure relaxed from parallel spins. With the two compared states relaxed and with the full k-points, the best other state lies 188 meV per Fe or Co atom higher. The list leaves out further states, from +256 up."]}}